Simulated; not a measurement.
{"formula": "LaPd9Zn3", "space_group": "C2/m", "property": "plasma frequency and Fermi velocity", "method": {"name": "r²SCAN", "program": "The DFT code and BoltzTraP2 26.3.1", "known_error": "In our tests on 28 metals, its plasma frequencies missed the measured ones by 13% in the median and were mostly too high, most of all in the magnets Fe and FeSn, at 1.7 and 2.6 times the measured."}, "notes": ["BoltzTraP2 interpolated the bands from 2191 irreducible k-points. The sums over the Fermi surface are at 300 K, without spin–orbit coupling. The plasma frequency is Drude's, unscreened. All electrons are taken to have one mean free path λ, which isn't calculated. Correlations that make electrons heavier are left out."], "structure": {"cell": {"a": 5.198, "b": 12.827, "c": 6.643, "beta": 110.12}, "sites": [["La", "2a", 0, 0, 0], ["Pd", "2c", 0, 0, 0.5], ["Pd", "8j", 0.1012, 0.387, 0.2207], ["Pd", "8j", 0.155, 0.1773, 0.3396], ["Zn", "2d", 0, 0.5, 0.5], ["Zn", "4e", 0.25, 0.25, 0]], "relaxed_in": "r²SCAN", "starting_structure": "a calculated one from the Alexandria database"}, "values": {"plasma_frequency_eV": 3.78, "rms_fermi_velocity_1e5_m_per_s": 5.08, "resistivity_times_mean_free_path_1e-16_ohm_m2": 18.7, "lowest_plasma_frequency_eV": 3.35, "highest_plasma_frequency_eV": 4.2, "resistivity_times_mean_free_path_along_best_axis_1e-16_ohm_m2": 14.8, "resistivity_times_mean_free_path_along_worst_axis_1e-16_ohm_m2": 23.8}, "ground_state": {"method": "r²SCAN", "program": "dft", "energy_above_hull_meV_per_atom": 42, "magnetic_order": "none"}, "notes_on_the_results": {"notes": ["The plasma frequency is 4.20 eV at 6° from the normal to the bc plane, 3.75 at 6° from c and 3.35 along b, with a root mean square of 3.78. On their own k-mesh, these sums have 0.34 states per eV and atom at the Fermi level.", "The resistivity times λ is 14.8 × 10⁻¹⁶ Ω m² at 6° from the normal to the bc plane, 19.6 at 6° from c and 23.8 along b, with a harmonic mean of 18.7."]}, "run_times": {"this_property": ["r²SCAN single point with band energies, 9 runs (13 atoms, 240 k-points): from 18 s (bands at 125 k-points) to 43 s (bands at 815 k-points) on 16 vCPUs (AMD EPYC), summing to 4.5 min.", "BoltzTraP2, band interpolation and Boltzmann transport, 4 runs (13 atoms, 6 bands): from 5 s (125 irreducible k-points) to 28 s (2,191 irreducible k-points) on 4 vCPUs (AMD EPYC), summing to 49 s.", "Together these used 75 vCPU-minutes."]}}